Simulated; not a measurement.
{"formula": "LiRhO2", "space_group": "R-3m", "property": "surface energy and band edges", "of": {"face": "(0 0 0 1)", "termination": "half a plane of Li, with O at 1.27 Å beneath it as cut"}, "method": {"name": "r²SCAN on a slab, with HSE06 for the band edges that are marked so", "program": "dft", "known_error": "In our tests on ten faces, ionisation energies were on average 0.4 eV off in HSE06 and 0.8 in r²SCAN, and up to 1.1 and 1.7 too low (MgO), and seven faces' affinities 0.3 and 0.4 eV off on average, and up to 0.9 and 1.2; the surface energy is untested."}, "notes": ["The cut leaves half of one plane on each side, and a face that ends in a whole plane can have very different values.", "The cut breaks 37.5 Li–O (2.16 Å) bonds per nm², for the two new faces together.", "The slab is bare and stoichiometric. A learned potential (PET-OMat) chose its cut and starting positions, from which r²SCAN relaxed it, with its middle held. A reconstruction may have been missed.", "The remaining notes are on the crystal's structure and ground state.", "In our tests on compounds of Rh, Ir, Pd, Pt or Au with oxygen or a halogen, the gap in r²SCAN was typically 30 to 50% narrower than HSE06's, which may itself be too wide."], "values": {"surface_energy_J_per_m2": 0.92, "ionisation_energy_eV": 2.75, "electron_affinity_eV": 0.91, "ionisation_energy_hse06_eV": 3.74, "electron_affinity_hse06_eV": 0.38, "gap_at_face_eV": 1.85, "tensile_surface_stress_averaged_over_directions_N_per_m": -0.8, "outer_atoms_move_out_from_slab_middle_A": {"Li": -0.45}}, "structure": {"cell": {"a": 3.04, "c": 14.09}, "sites": [["Li", "3a", 0, 0, 0], ["Rh", "3b", 0, 0, 0.5], ["O", "6c", 0, 0, 0.2434]], "relaxed_in": "r²SCAN", "starting_structure": "a calculated one from the Materials Project", "slab": {"atoms": 40, "thickness_A": 23.5, "surface_cell": {"a": 3.04, "b": 5.27, "gamma": 90.0}}}, "ground_state": {"method": "r²SCAN", "program": "dft", "energy_above_hull_meV_per_atom": 0, "magnetic_order": "none"}, "run_times": {"this_property": ["The learned potential PET-OMat, first guess at the structure, which DFT may not use (4 atoms): 16 s on 4 vCPUs (AMD EPYC).", "The learned potential PET-OMat, screening and relaxations of candidate slabs, 3 runs (at most 128 atoms): from 28 s (1 face) to 3.6 min (12 faces) on 16 vCPUs, summing to 5.5 min.", "r²SCAN relaxation in a fixed cell (24 atoms, 24 k-points, cell with vacuum, 5 steps): 28 s on 4 vCPUs (Intel Xeon Platinum 8259CL).", "r²SCAN single point, 2 runs: 6 s (8 atoms, 168 k-points) and 28 s (24 atoms, 28 k-points, cell with vacuum) on 4 vCPUs (Intel Xeon).", "r²SCAN relaxation in a fixed cell, 5 runs (cell with vacuum): from 7 s (28 atoms, 18 k-points, 6 steps) to 29 s (88 atoms, 9 k-points, 5 steps) on 16 vCPUs (AMD EPYC), summing to 83 s.", "r²SCAN single point, 8 runs: from 7 s (56 atoms, 4 k-points, cell with vacuum) to 1.7 min (44 atoms, 126 k-points, cell with vacuum) on 16 vCPUs, summing to 3.7 min.", "r²SCAN single point, 6 runs: from 6 s (4 atoms, 336 k-points) to 21 s (28 atoms, 28 k-points, cell with vacuum) on 4 vCPUs (Intel Xeon), summing to 67 s.", "r²SCAN single point with band energies, 3 runs (cell with vacuum): from 19 s (40 atoms, 28 k-points, bands at 37 k-points) to 69 s (88 atoms, 12 k-points, bands at 20 k-points) on 16 vCPUs, summing to 1.9 min.", "r²SCAN single point with band energies, 2 runs (4 atoms, bands at 1 k-point): 4 s (256 k-points) and 4 s (196 k-points) on 4 vCPUs (Intel Xeon).", "HSE06 single point with band energies (4 atoms, 256 k-points, bands at 4 k-points): 9 s on 16 vCPUs (AMD EPYC).", "HSE06 single point, 3 runs (cell with vacuum): from 15 s (24 atoms, 12 k-points) to 49 s (56 atoms, 4 k-points) on 16 vCPUs (AMD EPYC), summing to 89 s.", "Together these used 3.9 vCPU-hours.", "These runs were for 4 cuts of its faces together."]}}